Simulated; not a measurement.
{"formula": "Na6PbO5", "space_group": "I4mm", "property": "phonon spectrum", "method": {"name": "harmonic phonons by finite displacements in r²SCAN", "program": "The DFT code for the forces and phonopy 4.13 for the interpolation, with our own scripts for the force constants and sums", "known_error": "In our tests of r²SCAN on insulators without moments, the highest optical frequency at Γ, without any longitudinal shift, was typically 1.3% from the measured one (91 crystals) and the entropy at 298 K 1.2% (62), with nine in ten within about 6 and 4%, but one soft polar mode was 30% too low."}, "notes": ["The force constants are from frozen waves at 4 distinct wavevectors, on a superlattice that is at least 11 Å across.", "The LO–TO splitting is from Born charges and ε∞ found by perturbation theory with r²SCAN.", "The optical frequencies at Γ are without the shift of the longitudinal modes.", "The sums over the modes are given whether or not the crystal survives to each temperature, and leave out anharmonicity and thermal expansion.", "An instability between the calculated wavevectors could be missed, as could a weak one to a uniform strain.", "The Debye temperature is that of a Debye spectrum with the same mean frequency, and can lie far from the usual one, which rests on the sound waves.", "The dispersion's lines are in the reciprocal axes of the conventional cell, and run from Γ up to the wave that doubles the primitive cell. A point with * is interpolated, which is least sure for the lowest branches, and can make a real mode imaginary. At ζ = 0 the longitudinal modes have their shift for that direction.", "Wavevectors q are in the reciprocal axes of the conventional cell. After ≡ comes the shortest equivalent one.", "The vibrations are calculated without spin–orbit coupling, which can shift them with such heavy atoms.", "The remaining notes are on the crystal's structure and ground state.", "The gap in r²SCAN is typically 20 to 30% too narrow, by our tests."], "values": {"has_imaginary_modes": false, "highest_frequency_cm-1": 567, "optical_frequencies_at_gamma_cm-1": [118, 137, 151, 151, 151, 162, 165, 166, 166, 175, 205, 207, 207, 222, 235, 235, 259, 259, 270, 270, 284, 308, 308, 318, 322, 322, 322, 362, 455, 488, 491, 491, 554], "highest_longitudinal_frequency_at_gamma_cm-1": 566, "frequencies_at_zone_boundary_cm-1": {"q = (1/2, 1/2, 0)": [70, 72, 98, 99, 117, 135, 136, 150, 156, 157, 170, 182, 200, 202, 213, 215, 222, 229, 236, 254, 256, 265, 267, 287, 307, 313, 316, 325, 330, 356, 369, 439, 490, 501, 554, 567], "q = (1/2, 0, 1/2)": [74, 82, 103, 104, 128, 129, 143, 150, 160, 173, 177, 179, 187, 195, 196, 205, 211, 226, 232, 240, 253, 274, 280, 284, 303, 303, 310, 318, 359, 361, 381, 465, 490, 513, 524, 563], "q = (0, 0, 1) ≡ (1, 0, 0)": [97, 102, 102, 104, 109, 109, 135, 135, 154, 169, 169, 170, 202, 207, 207, 217, 224, 230, 246, 248, 248, 260, 260, 301, 307, 315, 315, 321, 347, 362, 362, 489, 489, 491, 535, 566]}, "dispersion_cm-1": {"(ζ, 0, 0)": {"ζ = 0": [0, 0, 0, 118, 137, 151, 151, 151, 162, 165, 165, 166, 175, 205, 207, 212, 222, 235, 236, 259, 262, 270, 284, 307, 308, 318, 321, 322, 322, 348, 362, 455, 488, 491, 554, 566], "ζ = 1/2*": [60, 68, 96, 112, 127, 129, 134, 147, 156, 166, 171, 177, 183, 195, 201, 217, 226, 237, 239, 257, 258, 270, 282, 294, 296, 313, 316, 321, 334, 348, 371, 466, 488, 490, 550, 565], "ζ = 1": [97, 102, 102, 104, 109, 109, 135, 135, 154, 169, 169, 170, 202, 207, 207, 217, 224, 230, 246, 248, 248, 260, 260, 301, 307, 315, 315, 321, 347, 362, 362, 489, 489, 491, 535, 566]}, "(ζ, ζ, 0)": {"ζ = 0": [0, 0, 0, 118, 137, 151, 151, 151, 162, 165, 165, 166, 175, 205, 207, 212, 222, 235, 236, 259, 262, 270, 284, 307, 308, 318, 321, 322, 322, 348, 362, 455, 488, 491, 554, 566], "ζ = 1/4*": [42, 43, 81, 114, 121, 141, 146, 150, 155, 163, 167, 181, 187, 189, 204, 221, 227, 228, 242, 257, 260, 267, 286, 287, 303, 317, 319, 323, 325, 351, 368, 446, 489, 497, 554, 566], "ζ = 1/2": [70, 72, 98, 99, 117, 135, 136, 150, 156, 157, 170, 182, 200, 202, 213, 215, 222, 229, 236, 254, 256, 265, 267, 287, 307, 313, 316, 325, 330, 356, 369, 439, 490, 501, 554, 567]}, "(0, 0, ζ)": {"ζ = 0": [0, 0, 0, 118, 137, 151, 151, 162, 164, 165, 165, 175, 178, 205, 207, 207, 222, 235, 235, 259, 259, 270, 270, 284, 308, 308, 318, 322, 322, 362, 401, 455, 491, 491, 538, 565], "ζ = 1/2*": [75, 75, 85, 115, 115, 145, 150, 150, 150, 173, 182, 183, 185, 185, 196, 206, 206, 222, 228, 253, 258, 258, 282, 282, 307, 307, 332, 340, 340, 342, 383, 489, 492, 492, 528, 561], "ζ = 1": [97, 102, 102, 104, 109, 109, 135, 135, 154, 169, 169, 170, 202, 207, 207, 217, 224, 230, 246, 248, 248, 260, 260, 301, 307, 315, 315, 321, 347, 362, 362, 489, 489, 491, 535, 566]}}, "density_of_states": {"bin_width_cm-1": 40, "percent_of_modes": [0, 4, 8, 12, 15, 13, 12, 12, 6, 5, 0, 3, 6, 3, 3]}, "mean_frequency_cm-1": 257, "mean_frequency_by_element_cm-1": {"Na": 210, "Pb": 132, "O": 339}, "debye_temperature_of_the_mean_frequency_K": 494, "widest_gap_cm-1": 38, "branch_groups": [{"branches": 31, "range_cm-1": [0, 401], "kinetic_energy_percent": {"Na": 57, "O": 33}}, {"branches": 4, "range_cm-1": [439, 554], "kinetic_energy_percent": {"O": 92}}, {"branches": 1, "range_cm-1": [561, 567], "kinetic_energy_percent": {"O": 93}}], "zero_point_energy_meV_per_atom": 47.9, "vibrational_free_energy_meV_per_atom": {"50 K": 48, "100 K": 46, "200 K": 34, "298 K": 12, "600 K": -92, "1000 K": -289}, "vibrational_entropy_J_per_K_mol_atoms": {"50 K": 1.5, "100 K": 6.3, "200 K": 16.6, "298 K": 24.7, "600 K": 40.8, "1000 K": 53.2}, "isochoric_heat_capacity_J_per_K_mol_atoms": {"50 K": 3.7, "100 K": 10.8, "200 K": 18.6, "298 K": 21.6, "600 K": 24.0, "1000 K": 24.6}, "isochoric_specific_heat_at_298_K_J_per_g_K": 0.609, "mean_on_site_force_constant_N_per_m": {"Na": 67, "Pb": 341, "O": 126}, "rms_displacement_along_one_axis_at_298_K_Å": {"Na": 0.111, "Pb": 0.072, "O": 0.101}, "rms_displacement_along_one_axis_at_0_K_Å": {"Na": 0.064, "Pb": 0.029, "O": 0.063}, "rms_displacement_by_axis_at_298_K_Å": {"Na": {"c": 0.114, "perpendicular to c": 0.109}, "Pb": {"c": 0.077, "perpendicular to c": 0.069}, "O": {"c": 0.104, "perpendicular to c": 0.099}}}, "structure": {"cell": {"a": 7.71, "c": 5.522}, "sites": [["Na", "4b", 0, 0.5, 0], ["Na", "8c", 0.1986, 0.1986, 0.098], ["Pb", "2a", 0, 0, 0.6578], ["O", "2a", 0, 0, 0.2748], ["O", "8d", 0.2725, 0, 0.7603]], "relaxed_in": "r²SCAN", "starting_structure": "a calculated one from the Materials Project"}, "ground_state": {"method": "r²SCAN", "program": "dft", "energy_above_hull_meV_per_atom": 0, "magnetic_order": "none"}, "notes_on_the_results": {"notes": ["The zone's boundary is listed only where a wave doubles the cell. The softest mode there has 68% of its kinetic energy on Pb, 17% on Na and 15% on O, and moves the atoms mostly perpendicular to c."]}, "run_times": {"this_property": ["r²SCAN single point, 15 runs (12 atoms, 128 k-points): 15 to 35 s each on 4 vCPUs (AMD EPYC), summing to 4.8 min.", "r²SCAN single point, 39 runs (24 atoms, 64 k-points): 9 to 19 s each on 16 vCPUs (AMD EPYC), summing to 8.6 min.", "r²SCAN DFPT permittivity and Born charges with their ground state (12 atoms, 96 k-points, further k-points of its own for the field's response): 21 s on 16 vCPUs (AMD EPYC).", "phonopy, phonon spectrum and thermal properties from given force constants (12 atoms): 4 s on 4 vCPUs (AMD EPYC).", "phonopy, phonon density of states from given force constants (12 atoms): 3 s on 4 vCPUs (AMD EPYC).", "phonopy, phonon dispersion from given force constants (12 atoms): 2 s on 4 vCPUs (AMD EPYC).", "Together these used 2.7 vCPU-hours."]}}